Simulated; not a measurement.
{"formula": "ZnPtF6", "space_group": "R-3", "property": "vacancy", "of": {"defect": "F vacancy", "charge": 0}, "method": {"name": "r²SCAN supercell, relaxed in a fixed cell", "program": "dft", "known_error": "In 25 pure metals the vacancy's energy was 0.3 eV from the measured one on average and up to 1.1 eV off, and five vacancies other than O's in compounds with a gap were 0.2 to 1.1 eV too low; no alloy or metallic compound was checked, and of magnetic compounds only two oxides, whose O vacancies were 0.3 and 0.9 eV too high."}, "notes": ["It is in a supercell of 104 atoms that repeats every 11.3 Å.", "In the compound the chemical potential of F is at most its element's, and wherever it is lower, the vacancy costs less by as much.", "Only the neutral defect was calculated, though in a crystal with a gap a charged one may cost less.", "The values leave out spin–orbit coupling.", "The remaining notes are on the crystal's structure and ground state.", "In our tests on compounds of Rh, Ir, Pd, Pt or Au with oxygen or a halogen, the gap in r²SCAN was typically 30 to 50% narrower than HSE06's, which may itself be too wide.", "With spin–orbit coupling a gap in r²SCAN is usually too narrow, so it needn't be nearer the real one than the gap without."], "structure": {"cell": {"a": 4.97, "c": 13.79}, "sites": [["Zn", "3a", 0, 0, 0], ["Pt", "3b", 0, 0, 0.5], ["F", "18f", 0.0084, 0.3555, 0.2489]], "relaxed_in": "r²SCAN", "starting_structure": "a measured one from the Crystallography Open Database"}, "values": {"formation_energy_with_its_atom_put_in_its_element_eV": 3.53, "the_same_with_no_atom_moved_eV": 3.95, "element_as": "F₂ molecules", "change_of_net_moment_muB": 1.0}, "ground_state": {"method": "r²SCAN", "program": "dft", "energy_above_hull_meV_per_atom": 0, "magnetic_order": "none"}, "notes_on_the_results": {"notes": ["Relaxing moves the nearest atoms: 1 Pt by 0.01 Å inwards; 1 Zn by 0.25 Å outwards.", "The crystal's gap in r²SCAN is 2.71 eV, and the vacancy leaves 5.0 electrons in it, about 0.4 eV above the valence band, and 1.0 empty states in it, about 2.3 eV above the valence band. Further filled levels lie up to about 0.2 eV above the valence band.", "A learned potential (PET-OMat) gave DFT its first guess, and found no other low minimum by pushing the atoms around this vacancy."]}, "run_times": {"this_property": ["The learned potential PET-OMat, relaxations of a supercell with a vacancy (103 atoms, 1 defect position): 61 s on 16 vCPUs (Intel Xeon).", "r²SCAN relaxation in a fixed cell, 3 runs (2×2×2 k-mesh): from 47 s (103 atoms, 5 steps) to 89 s (103 atoms, spin-polarised, 4 steps) on 16 vCPUs (AMD EPYC), summing to 3.1 min.", "r²SCAN single point, 4 runs (103 atoms, spin-polarised): from 55 s (2×2×2 k-mesh) to 3.5 min (3×3×3 k-mesh) on 16 vCPUs (AMD EPYC), summing to 6.5 min.", "r²SCAN single point, 2 runs (8 atoms): 10 s (104 k-points) and 22 s (351 k-points) on 4 vCPUs (AMD EPYC).", "Together these used 2.9 vCPU-hours.", "Its runs, timed or not, include those on the perfect crystal, but not any shared ones behind its element's energy."]}}